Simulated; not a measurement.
{"material": "amorphous Hf₀.₉B₀.₁O₁.₉₅ on monolayer MoS₂", "family": "amorphous insulators on monolayer channels", "design": {"channel": "MoS2", "host": "Hf", "guest": "B", "share": 0.1, "nitrogen": 0}, "what": "one periodic stack of amorphous Hf₀.₉B₀.₁O₁.₉₅ and monolayer MoS₂, with two interfaces", "formula": "Hf34Mo12B4H8O78S24", "method": "A stack is periodic, with one perfect trigonal prismatic sheet of 12 formula units between the two faces of a film of the insulator. The film was melted and quenched alone by the learned potential PET-MAD, with every mass set to 25 u, and four hydrogens on each face, which extra anions balance (two H₂O in an oxide). Restraints kept it within 21 Å, the anions apart, and each hydrogen on an anion near its face. That potential, with D3's dispersion, laid the sheet on the film and set the stack's height. Then r²SCAN+rVV10 relaxed its atoms for up to about eight steps at Γ, and r²SCAN at one other k-point lined up the sheet and the film's middle by the potentials at their atoms. The insulator's edges are medians over 6 cells of the glass alone, which PET-MAD quenched and r²SCAN relaxed. They are from PBE0 with 1/ε∞ of exact exchange, in one snapshot of PET-MAD's zero-point and 300 K vibrations. The sheet is cut from the 2H crystal, as r²SCAN+rVV10 relaxes that. Its edges are the free sheet's in HSE06, each moved as spin–orbit coupling moves r²SCAN's. The code is our DFT code, but for the crystal, the spin–orbit shifts and the glass's ε∞, which are VASP's.", "check_against_measurements": {"summary": "This method failed its check, against 20 barriers for holes by photoemission on MoS₂ and WS₂ of one or more layers. A change of insulator was 1.31 eV off (root mean square), where 0.5 was allowed and predicting no change gives 1.28. The values were 1.0 eV off, and the worst, one each of TiO₂ and ZnO, 2.5 eV. Three changes of channel on silica were 0.95 eV off, against 0.57. Six conduction edges by internal photoemission were from 0.4 eV too low to 1.4 eV too high. These figures are from before hydrogen was tethered to the anions in the melt. The channel's gap, which the barrier for electrons subtracts, is unchecked, as are the density, the permittivity and the bonds.", "properties": {}}, "caveats": ["The barriers rest on the dipoles of the film's faces, which the potential and the assumed amount of hydrogen set, and the standard errors leave that out. The potential feels no long-range field, and nothing keeps a film unpolarised. So a stack's barriers are for the film's middle, between faces whose own can differ by 2 eV. An insulator that is grown on a sheet may meet it quite differently, and its screening of the sheet's gap isn't included.", "A stack has a gap if r²SCAN gives it over 0.3 eV at its one k-point. The others are averaged in, and the mean is unsound if they are the majority.", "By our own rule, a cell is partly crystallised if its cations' strongest Bragg peak is over half a perfect crystal's. Glassy ones have 0.15 to 0.4 of it, and some lie between.", "The hybrid's gaps of these glasses can miss those of real films by about 2 eV either way. Silica's is 9.9 eV against a measured 8.9 (Afanas'ev and Stesmans, 2000).", "The quick quench leaves defects in some films, such as molecules of water, or silicon with under four anions."], "against_photoemission": "This very pair wasn't compared. In the check's HfO₂ on multilayer MoS₂, the barrier for holes is 0.19 eV above the median of 2 series of measurements (whose values span 0.2 eV). This design may miss by another amount.", "this_stack": {"electron_barrier_ev": 1.902, "hole_barrier_ev": 2.279, "r2scan_gap_at_one_k_point_ev": 2.145}, "mean_of_all_stacks": {"electron_barrier_ev": 2.226, "hole_barrier_ev": 1.955, "percent_with_a_gap": 100.0}, "partly_crystallised": false, "strongest_bragg_peak_of_the_cations": 0.39, "closest_pair_across_without_hydrogen": {"atoms": "S–O", "angstrom": 2.94}, "hydrogens_on_no_anion": 0, "oxygens_with_two_or_more_hydrogens": 1, "quench_ps": 14.7, "structure_from_learned_potential": {"lattice_angstrom": [[11.0, 0.0, 0.0], [-5.5, 9.526, 0.0], [0.0, 0.0, 24.336]], "sites_fractional": [["Mo", 0.1605, 0.6733, 0.0642], ["S", 0.8265, 0.3401, 0.0003], ["S", 0.8266, 0.3385, 0.1277], ["Mo", 0.3271, 0.0064, 0.0636], ["S", 0.9915, 0.6727, 0.0016], ["S", 0.9934, 0.6733, 0.1285], ["Mo", 0.1587, 0.1721, 0.0626], ["S", 0.8268, 0.8408, 0.0005], ["S", 0.8257, 0.8404, 0.1282], ["Mo", 0.3268, 0.5084, 0.0625], ["S", 0.9917, 0.1727, 0.9995], ["S", 0.9942, 0.1737, 0.1274], ["Mo", 0.4936, 0.8402, 0.0638], ["S", 0.1591, 0.5069, 0.9996], ["S", 0.1609, 0.5063, 0.1273], ["Mo", 0.4944, 0.3391, 0.0628], ["S", 0.1592, 0.0043, 0.9997], ["S", 0.1611, 0.0082, 0.1275], ["Mo", 0.6596, 0.6731, 0.0638], ["S", 0.3271, 0.34, 0.9989], ["S", 0.327, 0.3414, 0.1243], ["Mo", 0.8263, 0.0069, 0.064], ["S", 0.4945, 0.6746, 0.9995], ["S", 0.4923, 0.6729, 0.1272], ["Mo", 0.6596, 0.1722, 0.0637], ["S", 0.327, 0.84, 0.0001], ["S", 0.3274, 0.841, 0.1278], ["Mo", 0.8258, 0.5055, 0.0646], ["S", 0.4936, 0.1718, 0.9993], ["S", 0.4931, 0.173, 0.1273], ["Mo", 0.9929, 0.8402, 0.0646], ["S", 0.6614, 0.5071, 0.9998], ["S", 0.6584, 0.5056, 0.1278], ["Mo", 0.9934, 0.3397, 0.0636], ["S", 0.6603, 0.0064, 0.9999], ["S", 0.6597, 0.0065, 0.1276], ["O", 0.1276, 0.6997, 0.8947], ["O", 0.114, 0.1995, 0.7929], ["O", 0.1192, 0.5563, 0.5758], ["Hf", 0.9589, 0.5212, 0.3669], ["O", 0.8734, 0.48, 0.6405], ["O", 0.7472, 0.6771, 0.5197], ["O", 0.1478, 0.3283, 0.6727], ["Hf", 0.9695, 0.8431, 0.3641], ["O", 0.734, 0.1977, 0.5215], ["O", 0.6427, 0.3463, 0.6894], ["O", 0.5739, 0.5219, 0.6135], ["Hf", 0.3523, 0.7948, 0.6973], ["O", 0.5439, 0.8509, 0.7271], ["O", 0.0815, 0.5166, 0.2833], ["O", 0.8988, 0.644, 0.4101], ["O", 0.3625, 0.1065, 0.8069], ["B", 0.8539, 0.6708, 0.5491], ["Hf", 0.4669, 0.8395, 0.4606], ["Hf", 0.2575, 0.7639, 0.5615], ["Hf", 0.8802, 0.4058, 0.5541], ["O", 0.1347, 0.7099, 0.6716], ["O", 0.0182, 0.9346, 0.5093], ["O", 0.628, 0.8375, 0.5106], ["O", 0.3108, 0.0038, 0.2979], ["Hf", 0.997, 0.1594, 0.6225], ["O", 0.6179, 0.5745, 0.7999], ["O", 0.4059, 0.1685, 0.5794], ["O", 0.5487, 0.3108, 0.3074], ["O", 0.3751, 0.4562, 0.7612], ["O", 0.9621, 0.3141, 0.3787], ["Hf", 0.539, 0.642, 0.5566], ["O", 0.1558, 0.2402, 0.5589], ["B", 0.6693, 0.3039, 0.3132], ["Hf", 0.3444, 0.1924, 0.3056], ["O", 0.8228, 0.3966, 0.4357], ["Hf", 0.5378, 0.1898, 0.5179], ["O", 0.6577, 0.173, 0.316], ["O", 0.4166, 0.9334, 0.3994], ["O", 0.6809, 0.8964, 0.3221], ["O", 0.8144, 0.6885, 0.8882], ["Hf", 0.1575, 0.3822, 0.7634], ["O", 0.4858, 0.5807, 0.3066], ["O", 0.6098, 0.5487, 0.4099], ["Hf", 0.2461, 0.8365, 0.3448], ["O", 0.9217, 0.6018, 0.7842], ["O", 0.3039, 0.2416, 0.3797], ["O", 0.6878, 0.3915, 0.5406], ["Hf", 0.5777, 0.9835, 0.3441], ["O", 0.9708, 0.3723, 0.725], ["Hf", 0.7433, 0.5161, 0.461], ["O", 0.3034, 0.0585, 0.4854], ["O", 0.9315, 0.3046, 0.6152], ["Hf", 0.6437, 0.9844, 0.5813], ["O", 0.8731, 0.7068, 0.6031], ["Hf", 0.1848, 0.0631, 0.5529], ["O", 0.2529, 0.8207, 0.4814], ["Hf", 0.3173, 0.599, 0.3419], ["O", 0.8107, 0.8346, 0.4146], ["O", 0.6692, 0.028, 0.4237], ["O", 0.7967, 0.8773, 0.7795], ["O", 0.0523, 0.0111, 0.6213], ["Hf", 0.046, 0.8383, 0.6583], ["O", 0.0523, 0.0502, 0.3448], ["Hf", 0.1131, 0.676, 0.8153], ["Hf", 0.7745, 0.2526, 0.6911], ["O", 0.047, 0.8623, 0.8231], ["O", 0.206, 0.3957, 0.3284], ["B", 0.2408, 0.9305, 0.4576], ["O", 0.4681, 0.7013, 0.4013], ["O", 0.3605, 0.2716, 0.6749], ["O", 0.4947, 0.9775, 0.5265], ["Hf", 0.1658, 0.0481, 0.7901], ["Hf", 0.4754, 0.02, 0.7887], ["O", 0.1671, 0.9073, 0.4099], ["Hf", 0.4255, 0.3929, 0.433], ["O", 0.1808, 0.8875, 0.5883], ["O", 0.2954, 0.8149, 0.7776], ["Hf", 0.6577, 0.7216, 0.354], ["O", 0.8443, 0.7438, 0.7009], ["O", 0.3435, 0.5233, 0.5954], ["O", 0.957, 0.1196, 0.4473], ["O", 0.1331, 0.9712, 0.7172], ["O", 0.0053, 0.3673, 0.5021], ["Hf", 0.7323, 0.5518, 0.6609], ["O", 0.7963, 0.4219, 0.3176], ["O", 0.1431, 0.5125, 0.8132], ["Hf", 0.3773, 0.4549, 0.6665], ["Hf", 0.1017, 0.2349, 0.3798], ["O", 0.541, 0.306, 0.4537], ["O", 0.8465, 0.045, 0.5607], ["B", 0.5204, 0.5438, 0.762], ["O", 0.297, 0.2704, 0.2448], ["O", 0.3868, 0.7937, 0.3074], ["O", 0.3993, 0.0032, 0.7015], ["O", 0.2271, 0.3766, 0.4445], ["O", 0.4364, 0.4703, 0.5084], ["O", 0.5687, 0.6003, 0.708], ["O", 0.8142, 0.7417, 0.3131], ["O", 0.4116, 0.8308, 0.6161], ["O", 0.9188, 0.6077, 0.5233], ["O", 0.6606, 0.1521, 0.7531], ["O", 0.2687, 0.5779, 0.6994], ["Hf", 0.0762, 0.4968, 0.659], ["O", 0.0461, 0.7259, 0.3237], ["Hf", 0.8493, 0.9344, 0.487], ["O", 0.8212, 0.0585, 0.6751], ["Hf", 0.4659, 0.1768, 0.659], ["O", 0.5413, 0.9803, 0.8565], ["Hf", 0.8331, 0.7101, 0.809], ["Hf", 0.844, 0.2205, 0.4457], ["O", 0.6319, 0.1362, 0.6276], ["O", 0.3564, 0.6677, 0.5134], ["O", 0.6379, 0.8071, 0.6188], ["O", 0.1778, 0.6295, 0.3832], ["Hf", 0.2136, 0.4356, 0.5225], ["Hf", 0.7099, 0.8514, 0.6993], ["H", 0.4739, 0.5095, 0.2807], ["H", 0.0737, 0.4257, 0.2773], ["H", 0.2862, 0.2772, 0.206], ["H", 0.0472, 0.5426, 0.2515], ["H", 0.1451, 0.6352, 0.9153], ["H", 0.5172, 0.9489, 0.8937], ["H", 0.7642, 0.9208, 0.8056], ["H", 0.9009, 0.7265, 0.9085]]}, "structure_after_r2scan": {"lattice_angstrom": [[11.0, 0.0, 0.0], [-5.5, 9.526, 0.0], [0.0, 0.0, 24.336]], "sites_fractional": [["Mo", 0.1239, 0.6811, 0.0792], ["S", 0.7904, 0.347, 0.0151], ["S", 0.7912, 0.3472, 0.1435], ["Mo", 0.2907, 0.014, 0.0794], ["S", 0.9568, 0.6803, 0.0151], ["S", 0.9573, 0.6807, 0.1436], ["Mo", 0.1236, 0.18, 0.0788], ["S", 0.7903, 0.8471, 0.015], ["S", 0.7905, 0.8467, 0.1435], ["Mo", 0.2912, 0.5154, 0.0783], ["S", 0.9567, 0.1797, 0.0149], ["S", 0.9579, 0.1806, 0.1434], ["Mo", 0.4574, 0.8473, 0.0795], ["S", 0.1236, 0.5145, 0.0146], ["S", 0.1245, 0.5142, 0.1428], ["Mo", 0.4582, 0.3473, 0.079], ["S", 0.1241, 0.0134, 0.0148], ["S", 0.1229, 0.0129, 0.143], ["Mo", 0.624, 0.6803, 0.0792], ["S", 0.2911, 0.3472, 0.0146], ["S", 0.2909, 0.3498, 0.1414], ["Mo", 0.7907, 0.0136, 0.0794], ["S", 0.4585, 0.682, 0.0147], ["S", 0.4572, 0.6802, 0.1433], ["Mo", 0.6241, 0.1804, 0.0793], ["S", 0.2913, 0.8478, 0.0153], ["S", 0.2904, 0.8474, 0.1438], ["Mo", 0.7907, 0.5138, 0.0794], ["S", 0.4576, 0.1802, 0.015], ["S", 0.458, 0.1808, 0.1434], ["Mo", 0.9569, 0.8469, 0.079], ["S", 0.6247, 0.514, 0.0149], ["S", 0.6239, 0.5136, 0.1436], ["Mo", 0.9573, 0.3469, 0.0789], ["S", 0.624, 0.0136, 0.0153], ["S", 0.6241, 0.0138, 0.1438], ["O", 0.1333, 0.6998, 0.8937], ["O", 0.1315, 0.2057, 0.785], ["O", 0.1377, 0.5527, 0.5687], ["Hf", 0.9469, 0.5039, 0.3601], ["O", 0.8937, 0.485, 0.6338], ["O", 0.7718, 0.6897, 0.5139], ["O", 0.167, 0.3314, 0.6651], ["Hf", 0.9719, 0.8289, 0.3583], ["O", 0.7466, 0.1949, 0.5179], ["O", 0.6612, 0.3477, 0.682], ["O", 0.5936, 0.5249, 0.6046], ["Hf", 0.3729, 0.7969, 0.6925], ["O", 0.5645, 0.8485, 0.7195], ["O", 0.0246, 0.4627, 0.281], ["O", 0.9129, 0.6454, 0.4057], ["O", 0.3785, 0.1141, 0.7997], ["B", 0.8758, 0.6781, 0.5435], ["Hf", 0.4758, 0.838, 0.4566], ["Hf", 0.2729, 0.7669, 0.5591], ["Hf", 0.8958, 0.4054, 0.5492], ["O", 0.1614, 0.7167, 0.6584], ["O", 0.0396, 0.9358, 0.5032], ["O", 0.6442, 0.8424, 0.5038], ["O", 0.3646, 0.996, 0.3035], ["Hf", 0.0164, 0.1632, 0.6157], ["O", 0.6382, 0.5803, 0.7932], ["O", 0.4278, 0.1731, 0.5709], ["O", 0.5186, 0.3107, 0.3144], ["O", 0.3951, 0.459, 0.7538], ["O", 0.962, 0.3035, 0.3726], ["Hf", 0.5532, 0.6439, 0.5503], ["O", 0.1733, 0.2451, 0.5492], ["B", 0.6476, 0.3168, 0.3131], ["Hf", 0.3169, 0.1473, 0.3122], ["O", 0.8292, 0.3921, 0.4306], ["Hf", 0.5519, 0.192, 0.5076], ["O", 0.656, 0.1961, 0.3082], ["O", 0.4112, 0.8999, 0.392], ["O", 0.6512, 0.8949, 0.3197], ["O", 0.8323, 0.691, 0.8837], ["Hf", 0.1771, 0.3907, 0.7574], ["O", 0.4781, 0.5318, 0.3304], ["O", 0.6437, 0.5742, 0.4114], ["Hf", 0.2426, 0.7999, 0.3372], ["O", 0.9467, 0.6087, 0.7808], ["O", 0.3018, 0.2363, 0.3835], ["O", 0.7021, 0.3903, 0.5344], ["Hf", 0.5712, 0.0086, 0.3392], ["O", 0.9909, 0.3765, 0.719], ["Hf", 0.7574, 0.5184, 0.4577], ["O", 0.3172, 0.0552, 0.4766], ["O", 0.9469, 0.3051, 0.6099], ["Hf", 0.6574, 0.9867, 0.5749], ["O", 0.8937, 0.7129, 0.5974], ["Hf", 0.2077, 0.0705, 0.5453], ["O", 0.2598, 0.8159, 0.4781], ["Hf", 0.3013, 0.5591, 0.351], ["O", 0.8237, 0.8481, 0.4084], ["O", 0.6642, 0.0515, 0.4173], ["O", 0.8194, 0.8814, 0.773], ["O", 0.075, 0.0179, 0.6145], ["Hf", 0.0676, 0.8451, 0.6514], ["O", 0.0857, 0.0456, 0.3365], ["Hf", 0.1346, 0.682, 0.814], ["Hf", 0.7932, 0.254, 0.6867], ["O", 0.0657, 0.8696, 0.8183], ["O", 0.1903, 0.37, 0.3154], ["B", 0.248, 0.9225, 0.4512], ["O", 0.4712, 0.688, 0.4043], ["O", 0.3778, 0.27, 0.6663], ["O", 0.5046, 0.9781, 0.5219], ["Hf", 0.1815, 0.0532, 0.784], ["Hf", 0.49, 0.0263, 0.7832], ["O", 0.1769, 0.8964, 0.4024], ["Hf", 0.4484, 0.417, 0.42], ["O", 0.2061, 0.9, 0.5827], ["O", 0.3139, 0.8187, 0.772], ["Hf", 0.6596, 0.7354, 0.3544], ["O", 0.8649, 0.7461, 0.6945], ["O", 0.3607, 0.5227, 0.5889], ["O", 0.9658, 0.1159, 0.4413], ["O", 0.1534, 0.9728, 0.7114], ["O", 0.0187, 0.3669, 0.4958], ["Hf", 0.7497, 0.5549, 0.6541], ["O", 0.7691, 0.4397, 0.3192], ["O", 0.1644, 0.52, 0.8084], ["Hf", 0.3942, 0.4528, 0.6597], ["Hf", 0.1064, 0.2248, 0.3744], ["O", 0.5519, 0.318, 0.4467], ["O", 0.864, 0.0456, 0.5548], ["B", 0.5408, 0.5448, 0.7549], ["O", 0.2762, 0.1925, 0.2413], ["O", 0.3493, 0.7198, 0.3026], ["O", 0.421, 0.0068, 0.6957], ["O", 0.2445, 0.4107, 0.4276], ["O", 0.4439, 0.4754, 0.4978], ["O", 0.5892, 0.5956, 0.7], ["O", 0.8096, 0.7491, 0.3095], ["O", 0.4346, 0.8345, 0.6109], ["O", 0.9344, 0.6081, 0.5187], ["O", 0.6786, 0.1541, 0.7482], ["O", 0.2847, 0.5799, 0.6943], ["Hf", 0.0943, 0.4992, 0.6523], ["O", 0.0449, 0.7189, 0.3145], ["Hf", 0.8663, 0.9307, 0.4851], ["O", 0.8449, 0.0605, 0.6696], ["Hf", 0.4865, 0.1778, 0.6513], ["O", 0.5505, 0.9863, 0.8515], ["Hf", 0.8542, 0.7144, 0.805], ["Hf", 0.8542, 0.2197, 0.4414], ["O", 0.6517, 0.1359, 0.6235], ["O", 0.3723, 0.6729, 0.5111], ["O", 0.6586, 0.8087, 0.6117], ["O", 0.1601, 0.6067, 0.3811], ["Hf", 0.23, 0.4433, 0.5144], ["Hf", 0.7331, 0.854, 0.6923], ["H", 0.4875, 0.4673, 0.305], ["H", 0.0699, 0.4043, 0.2828], ["H", 0.2647, 0.2663, 0.2252], ["H", 0.9898, 0.4637, 0.2448], ["H", 0.1446, 0.6416, 0.9204], ["H", 0.543, 0.9514, 0.8881], ["H", 0.7934, 0.9318, 0.7985], ["H", 0.9121, 0.7134, 0.9068]]}, "definitions": "The barrier for holes is the channel's valence edge less the insulator's, and that for electrons is the insulator's conduction edge less the channel's. By our own rule, the glass's valence edge passes over one filled level for every 20 anions, which in oxides usually puts it 0.2 to 0.7 eV under the highest, and with nitrogen can put it further. Its conduction edge passes over up to as many empty levels that are spread over fewer than ten atoms.", "run_times": ["r²SCAN and HSE06 on the channel in our DFT code, 2 runs (3 to 12 atoms): 8 to 30 s each on 16 vCPUs (AMD EPYC, Intel Xeon).", "melt, quench and vibrations of the glass with PET-MAD, 6 runs (103 atoms): 1,745 to 2,161 s each on 4 vCPUs (AMD EPYC).", "r²SCAN relaxation of the glass in our DFT code, 6 runs (103 atoms): 133 to 695 s each on 16 vCPUs (AMD EPYC, Intel Xeon).", "levels of the glass in our DFT code, once with HSE06 and twice with dielectric-dependent PBE0, 6 runs (103 atoms): 471 to 980 s each on 16 vCPUs (AMD EPYC).", "melt and quench of the film with PET-MAD, 16 runs (124 atoms): 748 to 2,413 s each on 4 vCPUs (AMD EPYC, Intel Xeon).", "relaxation of the sheet on the film with PET-MAD and D3, 16 runs (160 atoms): 231 to 644 s each on 4 vCPUs (AMD EPYC, Intel Xeon).", "r²SCAN+rVV10 relaxation of the stack in our DFT code, 15 runs (160 atoms): 90 to 228 s each on 16 vCPUs (AMD EPYC, Intel Xeon).", "r²SCAN+rVV10 relaxation of the stack in our DFT code, with no result as it stopped with an error, 2 runs: 203 s each on 16 vCPUs (Intel Xeon)."]}